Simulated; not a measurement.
{"film": "amorphous In–Ga–Zn oxide (In:Ga:Zn = 1:1:4)", "defect": "one H in an oxygen vacancy", "method": "Plane-wave PAW DFT in VASP 6.6.1, with the potentials In_d, Ga_d_GW, Zn, O and H, at 450 eV, in a periodic amorphous cell of about 72 metal atoms, made self-consistent at the one k-point (¼, ¼, ¼). Each run begins with a rough one in PBEsol, which in a charged cell gives a BRMIX warning, as it starts from neutral atoms. Every run is a single point at a structure that r²SCAN relaxed in our DFT code, in a cell that a learned potential had quenched. A defect's structure is a minimum from a search about one site. It needn't be the lowest there, nor its charge the stable one. The cell has one defect for about 100 O, and a uniform background cancels any charge. Its O are matched to the perfect film's by the least movement, which also names any vacant site, and a distance from the defect is from the nearest of that site and its H. r²SCAN and LAK are meta-GGAs, and HSE06 is a screened hybrid. A quadrupole coupling, as NMR sees it, is C_Q = eQV_zz/h, where V_zz is the largest principal value in size of the electric field gradient at the nucleus, with the atoms at rest and no spin. η is that tensor's asymmetry, from 0 to 1, and near 1 the sign of C_Q means little. Q is 2.85783 for ²H, −25.58 for ¹⁷O, 772 for ¹¹⁵In, 107 for ⁷¹Ga and 122 for ⁶⁷Zn, in mb (Pyykkö, Mol. Phys. 116, 1328, 2018), the last good to 8%. The cores are frozen, so their polarisation is left out. The atoms described are any H, any hydroxyl's O, the nearest metal to any H on metal and, where electrons are trapped, the nearby metal or pair of metals whose spheres gain most s electrons in r²SCAN. Beside an H, those must also match the metals that hold the electrons in our DFT code. If that leaves no O or no metal, the most changed one is added, which is that within 4 Å whose 1s level the defect moves most, up or down. In, Ga and Zn count as bonded to O within 2.65, 2.35 and 2.5 Å, and to H within 2.45, 2.2 and 2.25, and H to O within 1.3.", "film's_making": "The film is modelled by 6 cubic, periodic and stoichiometric cells of 156 atoms, with no surface and no hydrogen of their own. A learned potential cooled each from a melt, at 10 K/ps from 1,900 to 700 K, at no pressure. 2 more of this film's cells were dropped for beginning to crystallise. r²SCAN relaxed the cells to zero pressure, though a cube keeps a shear stress of about 1 GPa, and aged them: it put a vacancy (neutral, and +2) or a proton at each O, or a hydride beside each metal atom, relaxed, undid that and relaxed again, and kept any form that was over 0.04 eV lower with no O–O or metal–metal bond. A wider search can still find lower ones. A sputtered or ALD film isn't made so, and its structure may differ.", "known_errors": "Against PySCF's r²SCAN with all electrons in 11 small molecules, the gradients at In, Ga and Zn were on average 10 to 12% too small with the usual potentials, and 2 to 4% with semicore ones, which free the next s and p shells. With either they were about 4% too small at O, and 3% too large at H. In four cells of amorphous InGaZnO₄, semicore potentials raised In's by 10%, Ga's by 9% and Zn's by 4%. No value here is corrected for that. In five defects' cells with the usual potentials, a cutoff of 600 eV or four k-points moved an element's in r²SCAN by under 1% on average. No larger cell was tried, and no second code has repeated a film.", "lab_check": "Against seven measured couplings of Zn, Ga and O in crystalline oxides and hydroxides, r²SCAN's median miss was 20%, which misses our bar of 15%, LAK's 20% and HSE06's 18%. r²SCAN's were 20 to 26% too small at three Ga, 43% at the one Zn, and up to 17% too large at three O. With semicore potentials, which we tried afterwards, its median miss was 18%. We found none at In or H, or in a film.", "series": "Quadrupole couplings: single H atoms in oxygen vacancies in amorphous In–Ga–Zn oxide (In:Ga:Zn = 1:1:4)", "cell": {"name": "cell 2, site 98", "atoms_with_no_defect": "In12 Ga12 Zn48 O84", "side_Å": 12.43, "film's_density_g/cm³": 5.7}, "charge": "−1", "hydrogen_is": "H on metal", "metals_about_the_vacant_site_in_the_perfect_film": "InGaZn2", "atoms_within_4_Å_of_the_defect_or_described_below,_by_their_numbers_in_this_cell,_xyz_in_Å": "the vacant site: 3.40 0.29 -1.74; H 155: 0.00 0.00 0.00; Zn 65: 4.89 0.67 -2.13; In 1: 1.99 0.65 -2.39; Zn 53: -0.70 1.24 0.81; Ga 23: 1.72 -0.40 0.55; O 80: 2.15 1.22 -0.33; Zn 42: 4.20 -1.66 -1.67; Zn 52: -1.04 -0.83 -1.97; Zn 63: 3.96 1.39 0.36; O 89: -1.97 -0.22 1.69; O 74: 1.69 -1.99 -0.47; O 140: -1.56 -2.15 -0.58; O 130: 1.59 0.44 2.23; O 81: 3.63 -0.76 0.85; O 75: 5.66 1.54 -0.50; O 104: 0.35 -2.24 1.85; O 91: -1.57 0.97 -2.34; O 124: 2.34 1.01 -4.44; Zn 24: 0.11 -3.05 0.04; O 105: -1.96 2.36 -0.11; O 149: 6.03 -1.17 -0.91; Ga 16: -2.86 -1.21 0.36; O 120: 5.58 1.26 -3.76; O 82: 3.89 -2.31 -3.49; O 97: 0.63 -0.97 -2.96; Ga 22: -0.96 -1.38 2.76; Zn 64: 3.97 2.15 -4.39; O 131: 0.10 2.69 1.92; Zn 48: 1.93 -2.27 -3.50; Zn 31: -0.77 2.94 -1.63; O 107: 0.91 2.52 -2.61; Zn 41: 2.07 2.34 2.17; Zn 32: -3.18 1.55 -1.43; Zn 30: 3.15 -2.88 0.48; O 141: 3.44 3.81 -3.46; O 88: -3.87 -0.17 -0.78; Zn 38: -5.64 0.16 0.33; O 143: 4.45 -3.41 -0.77", "about_this_form": ["In r²SCAN this form's highest filled level lies over the conduction edge or within 0.3 eV of it, so in a larger cell the band may take its electrons.", "The perfect film here is a lower form of the cell, to which the search for this defect led.", "Its H is bonded as at charge +1, and metals nearby trap the two further electrons. Except in Ga-rich films with no In, such forms nearly always lie over their site's form at +1 in HSE06, even with the Fermi level at the conduction edge."], "nuclei": [{"nucleus": "²H of atom 155", "is": "an H on metal", "neighbours_(and_how_many_O_each_metal_has)": "Zn at 1.63 Å (3 O), Ga at 1.85 Å (4 O); nearest O at 2.50 and 2.60 Å", "C_Q_MHz": {"r²SCAN": 0.05, "LAK": 0.051, "HSE06": 0.051}, "η": {"r²SCAN": 0.65, "LAK": 0.65, "HSE06": 0.68}}, {"nucleus": "¹⁷O of atom 104", "is": "the most changed O within 4 Å", "neighbours_(and_how_many_O_each_metal_has)": "Ga at 1.82 Å (4 O), Zn at 1.98 Å (4 O), Zn at 1.99 Å (4 O)", "from_the_defect_Å": 2.93, "in_the_perfect_film": "Ga at 1.85 Å (4 O), Zn at 2.05 Å (4 O), Ga at 2.07 Å (5 O), Zn at 2.08 Å (4 O)", "moved_from_there_Å": 0.22, "in_the_perfect_film_in_r²SCAN": {"C_Q_MHz": -2.35, "η": 0.52}, "C_Q_MHz": {"r²SCAN": -3.5, "LAK": -3.37, "HSE06": -3.62}, "η": {"r²SCAN": 0.96, "LAK": 0.94, "HSE06": 0.94}}, {"nucleus": "⁶⁷Zn of atom 53", "is": "the nearest metal to an H on metal", "neighbours": "O at 1.92, 2.00 and 2.12 Å; H at 1.63 Å; nearest metal Ga at 2.93 Å", "from_the_defect_Å": 1.64, "in_the_perfect_film": "O at 1.93, 1.94, 2.01 and 2.12 Å; nearest metal Zn at 2.86 Å", "moved_from_there_Å": 0.13, "in_the_perfect_film_in_r²SCAN": {"C_Q_MHz": -20.3, "η": 0.97}, "C_Q_MHz": {"r²SCAN": 23.9, "LAK": 24.4, "HSE06": 24.5}, "η": {"r²SCAN": 0.88, "LAK": 0.88, "HSE06": 0.91}}, {"nucleus": "⁶⁷Zn of atom 65", "is": "a metal with a share of the trapped electrons", "neighbours": "O at 1.87, 2.00 and 2.49 Å; nearest metal Zn at 2.48 Å", "from_the_defect_Å": 1.58, "in_the_perfect_film": "O at 1.83, 1.98, 2.02 and 2.18 Å; nearest metal Zn at 2.65 Å", "moved_from_there_Å": 0.45, "s_electrons_gained_in_r²SCAN": 0.08, "in_the_perfect_film_in_r²SCAN": {"C_Q_MHz": -31.6, "η": 0.67}, "C_Q_MHz": {"r²SCAN": 39.1, "LAK": 40.4, "HSE06": 40.5}, "η": {"r²SCAN": 0.54, "LAK": 0.5, "HSE06": 0.54}}, {"nucleus": "⁶⁷Zn of atom 42", "is": "a metal with a share of the trapped electrons", "neighbours": "O at 1.96, 1.99 and 2.04 Å; nearest metal Zn at 2.48 Å", "from_the_defect_Å": 2.11, "in_the_perfect_film": "O at 1.99, 2.00, 2.02, 2.13 and 2.46 Å; nearest metal Zn at 2.70 Å", "moved_from_there_Å": 0.25, "s_electrons_gained_in_r²SCAN": 0.07, "in_the_perfect_film_in_r²SCAN": {"C_Q_MHz": 22.6, "η": 0.81}, "C_Q_MHz": {"r²SCAN": 27.0, "LAK": 27.8, "HSE06": 27.6}, "η": {"r²SCAN": 0.16, "LAK": 0.13, "HSE06": 0.16}}], "other_atoms_within_4_Å": {"columns": "the atom (and its neighbours), its distance from the defect in Å, C_Q in MHz in the perfect film in r²SCAN, the same here in r²SCAN, LAK and HSE06, and η here in r²SCAN", "rows": ["In 1 (4 O, was 5 O) 1.59 -171 -206 207 220 0.98", "Ga 23 (4 O and 1 H, was 5 O) 1.85 23.1 -18.2 -18.4 -19.2 0.33", "O 80 (InGaZn, was InGaZn2) 2.10 3.35 3.41 3.24 3.63 0.72", "Zn 52 (4 O, was 5 O) 2.37 -17.5 20.3 20.7 20.8 0.58", "Zn 63 (4 O) 2.43 -19.8 31.5 32.2 32.1 0.55", "O 89 (Ga2Zn2) 2.60 2.83 3.32 3.25 3.40 0.62", "O 74 (GaZn2, was GaZn3) 2.65 1.05 -2.75 -2.71 -2.81 0.57", "O 140 (GaZn3) 2.72 -2.86 -2.61 -2.55 -2.70 0.63", "O 130 (Ga2Zn) 2.77 4.76 4.95 4.68 5.07 0.34", "O 81 (Ga2Zn2, was Ga2Zn) 2.80 4.25 3.31 3.20 3.39 0.18", "O 75 (Zn4) 2.86 -1.74 -2.54 -2.41 -2.57 0.62", "O 91 (Zn4) 2.98 -2.42 -2.47 -2.38 -2.53 0.73", "O 124 (InZn3) 3.00 -1.29 -0.99 -0.98 -1.07 0.21", "Zn 24 (4 O) 3.05 25.5 14.1 14.5 14.4 0.61", "O 105 (Zn4) 3.07 -2.24 -2.48 -2.41 -2.52 0.79", "O 149 (InZn4) 3.12 -2.31 -2.50 -2.38 -2.52 0.26", "Ga 16 (4 O) 3.13 11.4 7.7 7.8 8.0 0.37", "O 120 (Zn3) 3.13 3.48 3.25 3.03 3.40 0.69", "O 82 (InZn3) 3.17 3.17 3.06 2.84 3.15 0.40", "O 97 (In2Zn2) 3.18 3.94 4.72 4.45 4.88 0.04", "Ga 22 (4 O) 3.23 9.9 -7.7 -7.7 -8.2 0.53", "Zn 64 (4 O) 3.29 17.6 13.2 13.4 13.4 0.43", "O 131 (GaZn3) 3.31 2.12 2.24 -2.21 -2.31 0.99", "Zn 48 (4 O) 3.44 -22.3 -23.3 -23.8 -24.5 0.90", "Zn 31 (5 O) 3.44 -27.2 22.3 22.9 22.5 0.92", "O 107 (In2Zn2, was In2Zn) 3.46 4.61 1.42 1.34 1.53 0.95", "Zn 41 (4 O) 3.80 16.2 19.1 19.5 19.6 0.88", "Zn 32 (4 O) 3.82 -14.8 -15.0 -15.3 -15.7 0.67", "Zn 30 (4 O, was 3 O) 3.87 56.3 31.3 31.8 31.7 0.19", "O 141 (In2Zn2) 3.92 -2.96 -4.13 -3.95 -4.29 0.79", "O 88 (GaZn3) 3.96 -2.96 -3.00 -2.94 -3.11 0.62", "Zn 38 (4 O) 3.97 32.1 30.4 30.9 -31.9 1.00", "O 143 (InZn3) 3.97 1.99 1.89 1.77 1.95 0.76"]}, "run_times": ["r²SCAN ground state, with core levels and field gradients, in VASP, 2 runs (156 atoms): 681 to 709 s each on 16 vCPUs (AMD EPYC).", "LAK ground state, with core levels and field gradients, in VASP (156 atoms): 862 s on 16 vCPUs (Intel Xeon).", "HSE06 ground state, with core levels and field gradients, in VASP (156 atoms): 2,889 s on 16 vCPUs (AMD EPYC)."]}